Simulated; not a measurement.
{"formula": "ScHfZr4Si4", "space_group": "P4/m", "property": "Bader charges", "method": {"name": "r²SCAN, with Bader's analysis of the density", "program": "our DFT code", "known_error": "In our tests on over 100 crystals, our DFT code's and VASP's mean charges of an element differed by 0.01 e in the median, and by about 0.3 e at most, in perchlorates, where our DFT code's match a calculation with all the electrons."}, "notes": ["A Bader charge is not an oxidation state: in a salt it's usually smaller, and in an alloy it also counts how the atoms share the space.", "Our own script averages the atoms' charges, and gives any maximum of the density on a bond between two like atoms of a non-metal or metalloid to those atoms.", "Electrons between the atoms, as in an electride, count as an atom's unless the density has a maximum there.", "The values leave out spin–orbit coupling."], "caution": "The crystal's structure or ground state is in some doubt; see the notes after the results.", "structure": {"cell": {"a": 7.068, "c": 3.733}, "sites": [["Sc", "1a", 0, 0, 0], ["Hf", "1c", 0.5, 0.5, 0], ["Zr", "4k", 0.1748, 0.3309, 0.5], ["Si", "4j", 0.1238, 0.6228, 0]], "relaxed_in": "r²SCAN", "starting_structure": "a calculated one, made by putting other elements into a structure from the Materials Project or the Crystallography Open Database and relaxing it with the learned potential PET-OMat"}, "values": {"mean_charges_e": {"Sc": 1.34, "Hf": 0.89, "Zr": 1.17, "Si": -1.72}, "mean_basin_volumes_Å3": {"Sc": 12.4, "Hf": 17.9, "Zr": 16.4, "Si": 22.6}}, "ground_state": {"method": "r²SCAN", "program": "our DFT code", "energy_above_hull_meV_per_atom": 9, "magnetic_order": "ferromagnetic"}, "notes_on_the_results": {"notes": ["The remaining notes are on the crystal's structure and ground state.", "DFT often gives a metal weak moments that the real one lacks, so this one's may not be real."]}, "run_times": {"this_property": ["Our DFT code, r²SCAN single point with Bader charges (10 atoms, 450 k-points, spin-polarised): 28 s on 16 vCPUs (AMD EPYC)."]}}